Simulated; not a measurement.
{"formula": "Ba2YInTe5", "space_group": "Cmc2_1", "property": "piezoelectric response", "method": {"name": "r²SCAN+rVV10, from the Berry phases and stresses of strained cells, the Born charges and the vibrations at Γ, at 0 K, with the response to a field in r²SCAN", "program": "dft", "known_error": "In our tests of r²SCAN on three crystals like wurtzite, d₃₃ was 2 to 20% from the measured one, and a soft crystal's coefficients, or those whose electrons' and atoms' parts largely cancel, can be much further off."}, "notes": ["The coefficients are the independent ones of one domain, in Voigt's notation, with x along a and y in the plane of a and b. e is for a held strain, and d for a free crystal. Both change sign in the inverted crystal.", "The values leave out spin–orbit coupling.", "The remaining notes are on the crystal's structure and ground state.", "Without spin–orbit coupling, a narrow gap in r²SCAN+rVV10 of a compound of Sb, Te, Hg or Tl can be too wide as well as too narrow.", "With spin–orbit coupling a gap in r²SCAN+rVV10 is usually too narrow, so it needn't be nearer the real one than the gap without."], "structure": {"cell": {"a": 4.545, "b": 20.228, "c": 14.189}, "sites": [["Ba", "4a", 0, 0.1191, 0], ["Ba", "4a", 0, 0.1304, 0.3663], ["Y", "4a", 0, 0.2088, 0.6642], ["In", "4a", 0, 0.444, 0.249], ["Te", "4a", 0, 0.049, 0.6316], ["Te", "4a", 0, 0.2922, 0.0207], ["Te", "4a", 0, 0.3097, 0.3174], ["Te", "4a", 0, 0.3563, 0.681], ["Te", "4a", 0, 0.4956, 0.921]], "relaxed_in": "r²SCAN+rVV10", "starting_structure": "a measured one from the Crystallography Open Database"}, "values": {"largest_longitudinal_e_C_per_m2": 0.16, "largest_longitudinal_d_pC_per_N": 4.3, "largest_shear_d_pC_per_N": 9.8, "size_of_hydrostatic_d_pC_per_N": 4.3, "largest_longitudinal_g_mV_m_per_N": 34.9, "largest_thickness_coupling_k2_percent": 0.4, "largest_shear_thickness_coupling_k2_percent": 0.9, "largest_clamped_film_e31f_C_per_m2": 0.28, "largest_harvesting_figure_GPa": 0.64, "e_C_per_m2": {"e15": 0.07, "e24": 0.07, "e31": 0.04, "e32": 0.29, "e33": 0.01}, "d_pC_per_N": {"d15": 2.3, "d24": 4.6, "d31": -0.2, "d32": 8.0, "d33": -3.5}, "elastic_constants_GPa": {"C11": 70.0, "C12": 18.3, "C13": 27.0, "C22": 46.2, "C23": 22.5, "C33": 48.3, "C44": 14.6, "C55": 29.4, "C66": 19.3}}, "ground_state": {"method": "r²SCAN+rVV10", "program": "dft", "energy_above_hull_meV_per_atom": 0, "magnetic_order": "none"}, "notes_on_the_results": {"notes": ["The longitudinal e is largest in size along (x, y, z) = (0.00, 0.81, 0.58), at +0.16 C/m². Of that, −0.12 comes from the electrons with the atoms held, and +0.28 from the atoms' shifts.", "A plate's most nearly longitudinal thickness vibration has a coupling k² of up to 0.4%, with the plate's normal along (x, y, z) = (0.00, 0.82, 0.57). Along it, the static permittivity with the cell held is 13.8, and the stiffness against stretching is 49 GPa. A shear thickness vibration's k² is up to 0.9%, with the normal along (x, y, z) = (0.00, 0.55, 0.83). Its motion is along (x, y, z) = (0.00, 0.83, −0.56), with an e of 0.12 C/m² in size and a stiffness at zero field of 12.7 GPa. The static permittivity along that normal is 14.1.", "In a film that its substrate holds in the plane, the transverse coefficient e₃₁,f, which is the charge on its faces for a stretch in the plane, is up to 0.28 C/m² in size, with the film's normal along c. With that normal, e₃₁,f is +0.28 C/m² for a stretch along (x, y, z) = (0.00, 1.00, 0.00), against +0.04 for one across that. Of the +0.28, −0.05 comes from the electrons with the atoms held, and +0.33 from the atoms' shifts. The harvesting figure e₃₁,f²/ε is up to 0.64 GPa, with the normal along c, where the film's relative permittivity is 14.3.", "In size, the largest longitudinal d is 4.3 pC/N, along (x, y, z) = (0.00, 0.86, 0.51). The largest voltage coefficient g of a plate with electrodes on its faces, which is d over the free crystal's permittivity, both along its normal, is 34.9 mV m/N, along (x, y, z) = (0.00, 0.86, 0.50). The largest shear coefficient of any cut is 9.8 pC/N in size, with the field along (x, y, z) = (0.00, 0.53, 0.85), and the shear in a plane that contains the field. The hydrostatic coefficient, which is the polarisation that an equal pressure on all sides gives, is 4.3 pC/N in size. The least principal strain coefficient for a field along the polar axis is too unsure to count as a result, since a small error in the forces would change it by more than a quarter. The smaller entries of d are as uncertain, though the largest is firm.", "Those oversensitive figures came out as follows: the least principal strain coefficient −3.5 pC/N."]}, "run_times": {"this_property": ["r²SCAN+rVV10 finite-difference Γ-point phonons with their ground state (18 atoms, 40 k-points): 9.2 min on 16 vCPUs (Intel Xeon).", "r²SCAN DFPT permittivity and Born charges with their ground state (18 atoms, 40 k-points, 360-point k-mesh for the density and further k-points of its own for the field's response): 3.8 min on 16 vCPUs (AMD EPYC).", "r²SCAN+rVV10 single point with Berry-phase polarisation, 4 runs (18 atoms, 192 k-points): 21 to 26 s each on one H100 GPU, summing to 96 s.", "r²SCAN+rVV10 single point with Berry-phase polarisation, 3 runs (18 atoms, 192 k-points): 5.0 to 7.1 min each on 16 vCPUs (AMD EPYC), summing to 17 min.", "Together these used 8.0 vCPU-hours and 96 s of an H100."]}}